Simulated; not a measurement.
{"film": "amorphous In–Ga–Zn oxide (In:Ga:Zn = 1:3:2)", "defect": "an oxygen vacancy", "method": "Plane-wave PAW DFT in VASP 6.6.1, with the potentials In_d, Ga_d_GW, Zn, O and H, at 450 eV, in a periodic amorphous cell of about 72 metal atoms, made self-consistent at the one k-point (¼, ¼, ¼). Each run begins with a rough one in PBEsol, which in a charged cell gives a BRMIX warning, as it starts from neutral atoms. Every run is a single point at a structure that r²SCAN relaxed in our DFT code, in a cell that a learned potential had quenched. A defect's structure is a minimum from a search about one site. It needn't be the lowest there, nor its charge the stable one. The cell has one defect for about 100 O, and a uniform background cancels any charge. Its O are matched to the perfect film's by the least movement, which also names any vacant site, and a distance from the defect is from the nearest of that site and its H. The O K edge is the absorption of X-rays by one O's 1s electron, in the dipole approximation, as the mean of three polarisations. The cell is made self-consistent, without spin, with a whole 1s electron or half of one taken from that O and from the cell, in the meta-GGA r²SCAN or LAK. With that density held, the empty levels are found at four special k-points. A line's energy is its level, plus the cost in total energy of the whole hole in the same functional, plus one constant for each method, which puts crystalline ZnO's highest peak at 537.6 eV, the median of seven published spectra, which span 1.1 eV. Lines are Gaussians, 1 eV wide at half height, and there are no vibrations or excitations of a second electron. Everything is for 528 to 548 eV. The edge is where the cross-section first reaches 0.25 Mb, the mean energy is weighted by it, and a peak is a maximum that stands out by 3% of the highest. An initial-state shift is the depth of r²SCAN's 1s level with no hole, less the mean in the perfect cell. For that, the levels of the half of the atoms that lie furthest from the defect are aligned with the perfect cell's. The O is the hydroxyl's, or at a vacancy the one within 4 Å whose level the vacancy changes most, up or down. It's compared with the O at the same site of the perfect film. A film's spectrum would be the mean over all its O. The initial-state shifts aren't corrected for the charged defect's periodic images or background. In, Ga and Zn count as bonded to O within 2.65, 2.35 and 2.5 Å, and to H within 2.45, 2.2 and 2.25, and H to O within 1.3.", "film's_making": "The film is modelled by 8 cubic, periodic and stoichiometric cells of 168 atoms, with no surface and no hydrogen of their own. A learned potential cooled each from a melt, at 10 K/ps from 1,900 to 700 K, at no pressure. r²SCAN relaxed the cells to zero pressure, though a cube keeps a shear stress of about 1 GPa, and aged them: it put a vacancy (neutral, and +2) or a proton at each O, or a hydride beside each metal atom, relaxed, undid that and relaxed again, and kept any form that was over 0.04 eV lower with no O–O or metal–metal bond. A wider search can still find lower ones. A sputtered or ALD film isn't made so, and its structure may differ.", "known_errors": "At three sites in r²SCAN with a whole hole, a 3×3×3 mesh in place of the four k-points changed the cross-section by 1% on average, and moved the edge and peaks by at most 0.1 eV, though a faint peak can come or go. No larger cell was tried, and no second code has repeated a spectrum.", "lab_check": "Six measured peaks of crystalline β-Ga₂O₃, In₂O₃ and Mg(OH)₂ were compared with our nearest ones. On the scale that we had fixed beforehand, from the highest peaks of ZnO and MgO, r²SCAN's with a whole hole were 1.0 eV off on average, or 30% of the peaks' spacing, which misses our bar of 15%. That matched different peaks of MgO, so after seeing the spectra we set the scale here on ZnO alone. On it the miss is 0.5 eV (15%) with a whole hole in either functional, which is no fresh test. Half a hole does as well on the oxides, but gives no separate first peak in the hydroxide. The heights weren't checked, and we found no measured spectrum of a film like these or of a defect.", "series": "O K edges: oxygen vacancies in amorphous In–Ga–Zn oxide (In:Ga:Zn = 1:3:2)", "cell": {"name": "cell 5, site 78", "atoms_with_no_defect": "In12 Ga36 Zn24 O96", "side_Å": 12.89, "film's_density_g/cm³": 5.48}, "charge": "+2", "metals_about_the_vacant_site_in_the_perfect_film": "InGaZn2", "atoms_within_4_Å_of_the_defect_or_described_below,_by_their_numbers_in_this_cell,_xyz_in_Å": "the vacant site: 0.00 0.00 0.00; Ga 28: -0.81 1.54 0.74; O 96: 0.57 2.00 -0.47; O 148: -1.82 0.08 1.24; Zn 69: 1.33 -1.52 1.09; Zn 61: -1.30 -1.61 -1.08; O 166: 0.00 -2.46 -0.01; O 145: 2.32 0.16 1.19; In 2: 2.53 0.85 -0.78; O 155: 2.28 -1.16 -1.36; O 88: 0.10 1.91 2.35; O 147: 0.48 -1.11 2.97; O 157: -1.96 2.56 -0.36; O 144: -0.50 -1.63 -2.81; Zn 52: -1.47 -1.41 2.66; O 136: -3.11 -1.25 -0.75; Ga 35: 1.29 -1.98 -2.66; Ga 16: -3.62 -0.30 0.73; Ga 23: -0.74 3.20 -1.75; Ga 40: 0.63 0.65 3.61", "O": "atom 166", "is": "the most changed O within 4 Å", "neighbours_(and_how_many_O_each_metal_has)": "Zn at 1.89 Å (3 O), Zn at 1.96 Å (4 O), Zn at 2.00 Å (4 O), Zn at 2.10 Å (4 O)", "from_the_defect_Å": 2.46, "in_the_perfect_film": "Zn at 1.91 Å (4 O), Zn at 1.94 Å (4 O), Zn at 1.97 Å (4 O), Zn at 2.01 Å (5 O)", "moved_from_there_Å": 0.19, "initial-state_shift_in_r²SCAN_eV": 0.14, "of_which_the_change_from_the_perfect_film_eV": 0.8, "absorption_in_the_perfect_film": {"cross-section_in_Mb_at_every_0.5_eV_from_528_eV": {"r²SCAN, whole hole": "0.00 0.00 0.00 0.00 0.00 0.01 0.04 0.10 0.21 0.39 0.60 0.74 0.76 0.80 0.81 0.76 0.75 0.91 0.99 0.88 0.72 0.62 0.54 0.51 0.57 0.60 0.57 0.57 0.62 0.61 0.54 0.49 0.50 0.48 0.41 0.36 0.37 0.38 0.37 0.35 0.35", "r²SCAN, half a hole": "0.00 0.00 0.00 0.00 0.01 0.04 0.08 0.15 0.24 0.36 0.51 0.62 0.71 0.82 0.87 0.78 0.83 1.01 1.09 0.97 0.85 0.75 0.65 0.65 0.71 0.68 0.65 0.72 0.77 0.74 0.67 0.67 0.68 0.58 0.48 0.47 0.47 0.45 0.41 0.40 0.42", "LAK, whole hole": "0.00 0.00 0.00 0.00 0.00 0.01 0.05 0.13 0.26 0.44 0.64 0.71 0.73 0.78 0.79 0.73 0.75 0.88 0.91 0.80 0.66 0.57 0.51 0.50 0.57 0.58 0.53 0.53 0.58 0.58 0.53 0.48 0.49 0.46 0.39 0.36 0.37 0.38 0.36 0.34 0.35"}, "peaks_in_eV_(and_Mb)": {"r²SCAN, whole hole": "534.8 (0.81), 536.9 (0.99), 540.4 (0.60), 542.2 (0.63)", "r²SCAN, half a hole": "534.9 (0.87), 536.9 (1.10), 540.1 (0.71), 542.0 (0.77)", "LAK, whole hole": "534.7 (0.79), 536.8 (0.92), 540.3 (0.59), 542.2 (0.59)"}, "edge_eV": {"r²SCAN, whole hole": 532.12, "r²SCAN, half a hole": 532.04, "LAK, whole hole": 531.98}, "mean_energy_eV": {"r²SCAN, whole hole": 539.03, "r²SCAN, half a hole": 539.35, "LAK, whole hole": 538.97}}, "absorption_with_the_defect": {"cross-section_in_Mb_at_every_0.5_eV_from_528_eV": {"r²SCAN, whole hole": "0.00 0.00 0.00 0.00 0.00 0.01 0.03 0.09 0.24 0.48 0.78 0.98 0.94 0.83 0.78 0.80 0.92 0.97 0.91 0.85 0.78 0.68 0.54 0.46 0.43 0.44 0.44 0.45 0.47 0.45 0.42 0.39 0.35 0.36 0.39 0.37 0.37 0.40 0.41 0.39 0.37", "r²SCAN, half a hole": "0.00 0.00 0.00 0.00 0.00 0.02 0.06 0.14 0.27 0.46 0.66 0.80 0.86 0.87 0.81 0.88 1.04 1.14 1.16 1.11 1.02 0.81 0.66 0.61 0.59 0.58 0.56 0.58 0.58 0.55 0.51 0.46 0.46 0.48 0.45 0.43 0.45 0.47 0.45 0.41 0.40", "LAK, whole hole": "0.00 0.00 0.00 0.00 0.00 0.01 0.05 0.14 0.30 0.56 0.82 0.93 0.83 0.75 0.76 0.82 0.94 0.93 0.85 0.80 0.74 0.64 0.50 0.44 0.43 0.43 0.43 0.44 0.45 0.41 0.40 0.38 0.35 0.36 0.38 0.35 0.36 0.40 0.40 0.38 0.35"}, "peaks_in_eV_(and_Mb)": {"r²SCAN, whole hole": "533.6 (0.99), 536.4 (0.97), 541.9 (0.47), 546.8 (0.41)", "r²SCAN, half a hole": "534.3 (0.88), 536.8 (1.17), 546.4 (0.47)", "LAK, whole hole": "533.5 (0.93), 536.2 (0.95), 546.8 (0.40)"}, "edge_eV": {"r²SCAN, whole hole": 532.04, "r²SCAN, half a hole": 531.94, "LAK, whole hole": 531.87}, "mean_energy_eV": {"r²SCAN, whole hole": 538.61, "r²SCAN, half a hole": 538.88, "LAK, whole hole": 538.54}}, "change_from_the_perfect_film_eV": {"edge": {"r²SCAN, whole hole": -0.08, "r²SCAN, half a hole": -0.1, "LAK, whole hole": -0.11}, "mean energy": {"r²SCAN, whole hole": -0.42, "r²SCAN, half a hole": -0.48, "LAK, whole hole": -0.43}}, "run_times": ["r²SCAN ground state, with core levels and field gradients, in VASP, 2 runs (167 to 168 atoms): 504 to 701 s each on 16 vCPUs (Intel Xeon).", "r²SCAN single point with a core hole, and its absorption at that density, in VASP, 2 runs (167 to 168 atoms): 1,626 to 2,015 s each on 16 vCPUs (Intel Xeon).", "r²SCAN single point with half a core hole, and its absorption at that density, in VASP, 2 runs (167 to 168 atoms): 2,609 to 3,228 s each on 16 vCPUs (AMD EPYC, Intel Xeon).", "LAK single point with a core hole, and its absorption at that density, in VASP, 2 runs (167 to 168 atoms): 1,946 to 2,538 s each on 16 vCPUs (Intel Xeon).", "LAK ground state, with core levels and field gradients, in VASP, 2 runs (167 to 168 atoms): 782 to 1,014 s each on 16 vCPUs (AMD EPYC, Intel Xeon)."]}